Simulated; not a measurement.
{"formula": "Sc3Se2", "space_group": "Pnma", "property": "orbital make-up of the electronic states", "method": {"name": "r²SCAN, with Löwdin's projections of the states", "program": "our DFT code", "known_error": "In our tests on 61 crystals, our DFT code and VASP agreed within 0.05 eV on a centre and 1 point on a share nine times in ten, but another choice of orbitals often changes a share by 10 to 60% of itself, and typically moves a centre by 0.1 eV, or by 0.3 for an early metal's d and 0.7 for a metal's p."}, "notes": ["Our DFT code projects the states on free atoms' orbitals, made orthogonal by Löwdin's method, and our own script averages over energy, so counts and shares are approximate.", "A shell's centre is the mean energy of the middle 80% of its filled states, over all its element's atoms, and its marks are the means around their 10% and 90% points. Its count includes its share of the bonds, so a formally empty shell has one too.", "Energies are from the Fermi level, and states are counted down to −17 eV. A shell may have gaps between its marks, so its centre is a mean and needn't be a level. Weight in a distant band can pull a mark far out, and the centre too.", "Densities of states are of both spins, and are converged to about 5%, except beside narrow peaks and in dips. Those at the Fermi level are averaged over about 0.1 eV, so beside a steep edge they take in its tail.", "The rest of the states lies in shells that aren't named, such as most elements' outer s, or in no orbital, as between the atoms. Most metals' empty p shells aren't projected on, so their neighbours' counts and shares take in part of that weight.", "The d shell of Sc is wide enough to take in part of the neighbours' states, so its weight in the filled states and at the Fermi level can be too high.", "These states are calculated without spin–orbit coupling, which would split Se 4p."], "values": {"filled_shells": {"Sc 3d": {"electrons_per_atom": 2.1, "centre_eV": -1.97, "lower_mark_eV": -7.3, "upper_mark_eV": -0.2}, "Se 4p": {"electrons_per_atom": 4.6, "centre_eV": -5.12, "lower_mark_eV": -6.4, "upper_mark_eV": -4.1}}, "states_at_the_fermi_level_per_eV_per_atom": 0.39, "mean_states_per_eV_per_atom_in_ranges_from_the_fermi_level": {"−1.5 to 0 eV": 0.67, "−0.3 to 0 eV": 0.67, "0 to 0.3 eV": 0.39, "0 to 1.5 eV": 0.71}, "shares_at_the_fermi_level_percent": {"Sc 3d": 85, "Se 4p": 4, "the rest": 11}, "states_at_the_fermi_level_per_eV_per_atom_of_its_element": {"Sc 3d": 0.55, "Se 4p": 0.036}}, "structure": {"cell": {"a": 10.461, "b": 3.698, "c": 10.328}, "sites": [["Sc", "4c", 0.0446, 0.25, 0.1258], ["Sc", "4c", 0.2109, 0.25, 0.7988], ["Sc", "4c", 0.3761, 0.25, 0.0666], ["Se", "4c", 0.3056, 0.25, 0.5004], ["Se", "4c", 0.4714, 0.25, 0.8224]], "relaxed_in": "r²SCAN", "starting_structure": "a calculated one from the Alexandria database"}, "ground_state": {"method": "r²SCAN", "program": "our DFT code", "energy_above_hull_meV_per_atom": 20, "magnetic_order": "none"}, "notes_on_the_results": {"notes": ["Within 1.5 eV of the Fermi level the density of states, per eV and atom and averaged over about 0.1 eV, is highest (1.13) at −0.65 eV. It stays above half of that from −1.03 to −0.12 eV. Unaveraged, it is under 0.002, as in a gap or a very light band, from about −3.32 to −1.47 eV."]}, "run_times": {"this_property": ["Our DFT code, r²SCAN single point with density of states (20 atoms, 160 k-points, 882-point k-mesh for the density of states): 80 s on 16 vCPUs (AMD EPYC)."]}}